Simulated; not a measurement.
{"formula": "Co4Ni", "space_group": "I4/m", "property": "magnetic moments under pressure", "method": {"name": "r²SCAN, from cells of slightly less and more volume with the shape and atoms relaxed, at 0 K", "program": "dft", "known_error": "In our tests of r²SCAN on three strongly magnetic metals, the net moment's fall with pressure was within 12% of the measured one in two of them, but three times too small in YFe₂, and in 29 crystals whose d ln m/d ln V was 1 or more, another meta-GGA found no magnetic order in half, and typically differed by a factor of two in the rest."}, "notes": ["The remaining notes are on the crystal's structure and ground state.", "r²SCAN puts the magnetic metals Cr, Fe and Co too low in energy beside many of their compounds, so one that has been made can seem unstable, most of all where that element is among its competing phases.", "r²SCAN can give a metal moments that are too large, or that the real one lacks, and can choose the wrong order."], "structure": {"cell": {"a": 5.51, "c": 3.525}, "sites": [["Co", "8h", 0.2011, 0.4001, 0], ["Ni", "2a", 0, 0, 0]], "relaxed_in": "r²SCAN", "starting_structure": "a calculated one from the Alexandria database"}, "values": {"log_moment_slope_with_log_volume": 0.53, "hydrostatic_bulk_modulus_GPa": 213}, "ground_state": {"method": "r²SCAN", "program": "dft", "energy_above_hull_meV_per_atom": 27, "magnetic_order": "ferromagnetic"}, "notes_on_the_results": {"notes": ["With 2% less and more volume (steps of 0.02 in ln V), and the shape and atoms relaxed, in the same magnetic order, the pressure changes by +4.48 and −4.04 GPa, which is a bulk modulus of 213 GPa. Each 1% of volume changes a by 0.37% and c by 0.27%.", "The integral of the spin density's size, which is 1.86 μB per atom, changes by −1.08% when squeezed and by +1.03% when stretched, so d ln m/d ln V is 0.53. The net moment changes by −0.085 and +0.081 μB per formula unit."]}, "run_times": {"this_property": ["r²SCAN relaxation in a fixed cell, 5 runs (5 atoms, 2,048 k-points, spin-polarised): from 12 s (1 step) to 22 s (3 steps) on 16 vCPUs (AMD EPYC), summing to 77 s."]}}